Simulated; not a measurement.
{"title": "Diffusion of Ru through Ti₅Si₃, by Ti vacancies", "series": ["Guests in Ti₅Si₃, on the Ti site", "Ru in silicides, on a metal's site"], "method": "Plane-wave PAW DFT in our DFT code, in a neutral periodic cell of the ideal crystal, of fixed size, at 0 K, with no zero-point energy or spin–orbit coupling. The learned potential PET-OMat-S 1.0 proposed starting structures, and gives none of the values. r²SCAN relaxed them with quicker settings: a 2×2×2 k-mesh, a smearing of 0.2 eV, coarser grids, larger cores for a host's late metals, and plane waves that fade out around 390 eV. r²SCAN's energies are single points at those structures, on a 5×5×5 mesh (interpolated from a coarser one) with that cutoff at 450 eV and a search for lower electronic and magnetic states, and are extrapolated from a smearing of 0.1 eV to none. PBEsol, RPBE and optB86b-vdW gave single points on the coarse mesh, with spin only where r²SCAN has moments and with those structures stretched to each one's own lattice, and take r²SCAN's correction for the mesh.", "search": "The potential found 20 forms and tried 91 paths between them. r²SCAN then made 16 relaxations, screened the saddles that could matter by single points, and made 8 climbing-image elastic bands, from bent starts. No saddle's vibrations were calculated. The search allows one vacancy, within 5.7 Å of the guest, and at most one host atom on a wrong site, so it leaves out clusters of vacancies. This is diffusion through the perfect lattice, while in a real film grain boundaries are often much faster.", "definitions": "The migration barrier is the highest saddle of the lowest path found on which the guest can travel without end, over the defect's lowest form. The pair has to travel as a whole, so the vacancy must also get round the guest, or leave it and come back. A binding energy is positive where the two attract. The activation energies are the highest saddle over the lone guest on its site, with and without the cost of making the vacancy, and hold at low temperature while few guests are paired. But where a vacancy costs less than the binding energy, most guests on these sites are paired in equilibrium, so the one with equilibrium vacancies counts from the pair, and equals the migration barrier. Clusters aren't allowed for. A guest that prefers another sort of site has to pay that difference too. A removed host atom goes to a reservoir at either of two limits. Each is where the host meets that pure element (hexagonal close-packed Ti; diamond-cubic Si) or, if that comes first, where the other element's vacancies cost nothing. Each method has its own limits, which are named as in r²SCAN. These are outer bounds, which ignore antisites, the host's other compounds and any that the guest would form. A relaxation volume is by how much the defect would swell the crystal at a fixed shape (which the bulk modulus also assumes), and directions are on the conventional cell's three axes.", "known_errors": "Against measurements, the main method's activation energies with equilibrium vacancies, taken at a pure element's chemical potential or midway between the two and not at these records' narrower limits, were 51% off on average (2.25 eV, and at worst 101% too high, for Mo in MoSi₂) for 10 cases in TiC, ZrC, NbC, NiAl, MoSi₂, TiSi₂, CoSi₂ and TiN, and 9 were too high. That misses our mark for the values. The other functionals erred alike. The cell's size and the search's limits explain a part. The rest, which wasn't tested, is probably that real samples are off stoichiometry, and diffuse by clusters of defects or along boundaries. So diffusion in a real film may be many decades faster. The barrier wasn't checked apart from the other terms. In tests, a final mesh 1.6 times as dense moved 9 barriers by 0.01 eV on average (0.4% of their size, and 0.03 eV at most), and 21 vacancies' formation energies by 0.03 eV on average (1.4% of their size, and 0.13 eV at most). Cells of twice the size moved 14 barriers by 0.09 eV on average (3.0% of their size, and 0.39 eV at most), and 12 vacancies' formation energies by 0.07 eV on average (2.3% of their size, and 0.29 eV at most). VASP in our DFT code's place moved 7 barriers by 0.01 eV on average (0.3% of their size, and 0.02 eV at most), and 4 vacancies' formation energies by 0.01 eV on average (0.3% of their size, and 0.02 eV at most). The search can miss a lower path or form. Of 53 routes that a test searched again, twice as hard and with other potentials, 4 ended with a saddle or a resting form over 0.1 eV lower, and 2 with one that much higher, by up to 23% of the barrier. Binding energies are less sure in proportion. The denser mesh moved 7 of them by 0.03 eV on average (9% of their size, and 0.06 eV at most), and the larger cells moved 10 by 0.04 eV (10%, and 0.14 eV at most).", "host": {"name": "Ti₅Si₃", "structure": "Mn₅Si₃ type", "space_group": "P6_3/mcm (193)", "r²SCAN lattice constants, Å": [7.444, 7.444, 5.113], "r²SCAN bulk modulus, GPa": 148, "supercell": "144 sites, at least 12.89 Å from their images", "formation energy, eV per atom": {"r²SCAN": -0.81, "PBEsol": -0.84, "RPBE": -0.75, "optB86b-vdW": -0.78}, "r²SCAN chemical potentials, in eV from the pure elements'": {"Ti-rich": {"Ti": 0.0, "Si": -2.17}, "Si-rich": {"Ti": -1.3, "Si": 0.0}}}, "values": {"migration barrier, eV": {"r²SCAN": 3.01, "PBEsol": 3.0, "RPBE": 2.77, "optB86b-vdW": 2.93}, "vacancy's formation energy, eV": {"against pure Ti": {"r²SCAN": 2.87, "PBEsol": 3.0, "RPBE": 2.67, "optB86b-vdW": 2.83}, "Ti-rich": {"r²SCAN": 2.87, "PBEsol": 3.0, "RPBE": 2.67, "optB86b-vdW": 2.83}, "Si-rich": {"r²SCAN": 1.56, "PBEsol": 1.66, "RPBE": 1.47, "optB86b-vdW": 1.58}}, "activation energy with equilibrium vacancies, eV": {"Ti-rich": {"r²SCAN": 5.8, "PBEsol": 5.87, "RPBE": 5.35, "optB86b-vdW": 5.63}, "Si-rich": {"r²SCAN": 4.5, "PBEsol": 4.53, "RPBE": 4.14, "optB86b-vdW": 4.39}}, "binding energy of the lowest pair, eV": {"r²SCAN": 0.08, "PBEsol": 0.13, "RPBE": 0.1, "optB86b-vdW": 0.13}, "activation energy at a fixed concentration of vacancies, eV": {"r²SCAN": 2.94, "PBEsol": 2.87, "RPBE": 2.67, "optB86b-vdW": 2.81}, "the path's highest hop that moves the guest": {"in which": "the guest moves 2.41 Å", "its top over the lowest pair, eV": {"r²SCAN": 2.91, "PBEsol": 2.86, "RPBE": 2.58, "optB86b-vdW": 2.72}}, "directions": "That barrier is for travel along [0 0 1] or any equivalent. A vacancy that goes further than 5.7 Å from the guest wasn't tried, and might open more directions at that barrier.", "migration barrier in all three dimensions (an upper bound), eV": {"r²SCAN": 3.77, "PBEsol": 3.66, "RPBE": 3.39, "optB86b-vdW": 3.54}, "agreement": "r²SCAN, PBEsol, RPBE and optB86b-vdW put the migration barrier from 2.77 to 3.01 eV, a spread of 8% of r²SCAN's value."}, "rates": {"about": "Each is log₁₀ of a rate in s⁻¹, as ν exp(−E/kT) with that functional's energy. ν is 5.6 THz, the frequency in a sine-shaped well of the limiting hop's r²SCAN height, length and mass. That leaves out the entropy and the number of equivalent hops, which can add two or more decades, and an error of 0.1 eV is 0.75 decades at 400 °C.", "one pair's passages over the highest saddle": {"100 °C": {"r²SCAN": -28.0, "PBEsol": -27.8, "RPBE": -24.7, "optB86b-vdW": -26.9}, "400 °C": {"r²SCAN": -9.8, "PBEsol": -9.7, "RPBE": -8.0, "optB86b-vdW": -9.2}, "800 °C": {"r²SCAN": -1.4, "PBEsol": -1.4, "RPBE": -0.3, "optB86b-vdW": -1.0}}}, "the lowest form, in r²SCAN": {"form": "The guest is on a site of Ti, 0.07 Å from its centre. Empty site: Ti (2.5 Å from the guest).", "guest's nearest atoms' distances, Å": {"Si": [2.5, 2.5, 2.5, 2.6, 2.6, 2.6], "Ti": [2.55, 3.11, 3.11, 3.11, 3.17, 3.17, 3.17]}, "guest's moment, μB": 0.02, "relaxation volume, Å³": -12.5, "atoms around the guest (x y z from it, Å)": "Si -0.75 2.08 -1.17; Si 2.18 -0.39 -1.17; Si -1.42 -1.69 -1.17; Ti 0.00 0.00 2.55; Si 1.45 -1.75 1.26; Si -2.24 -0.39 1.26; Si 0.79 2.13 1.26; Ti 1.89 2.15 -1.21; Ti 0.92 -2.71 -1.21; Ti -2.81 0.56 -1.21; Ti -1.88 2.16 1.36; Ti 2.81 0.54 1.36; Ti -0.93 -2.71 1.36"}, "the highest saddle, in r²SCAN": {"on a hop in which": "an atom of Ti moves 3.12 Å", "that atom's nearest atoms' distances, Å": {"Si": [2.39, 2.43, 2.43], "Ru": [2.65], "Ti": [2.68]}, "guest's nearest atoms' distances, Å": {"Si": [2.49, 2.56, 2.57, 2.57, 2.59, 2.65], "Ti": [2.54, 2.65, 3.1, 3.1, 3.11, 3.19, 3.21]}, "guest's moment, μB": 0.06, "relaxation volume, Å³": -3.3, "atoms around the guest (x y z from it, Å)": "Si -0.75 2.04 -1.21; Ti 0.04 -0.07 2.54; Si 0.82 2.08 1.24; Si -1.58 -1.76 -1.01; Si -2.22 -0.45 1.22; Si 1.48 -1.79 1.13; Ti 0.52 -1.41 -2.18; Si 2.40 -0.35 -1.07; Ti -1.85 2.10 1.32; Ti 1.90 2.11 -1.26; Ti -2.81 0.53 -1.23; Ti 2.84 0.50 1.36; Ti -0.88 -2.78 1.34"}, "path": {"about": "Energies here are r²SCAN's with the quicker settings, over form A, which is the lowest with the final ones. These hops can be repeated without end, and each round advances the guest by 2.56 Å along [0 0 1] on average.", "forms": {"A": {"energy, eV": 0.0, "form": "The guest is on a site of Ti, 0.07 Å from its centre. Empty site: Ti (2.5 Å from the guest)."}, "B": {"energy, eV": 0.67, "form": "The guest is on a site of Ti, 0.04 Å from its centre. Empty site: Ti (3.2 Å from the guest)."}}, "hops": [{"from": "A", "to": "B", "in which": "an atom of Ti moves 3.12 Å", "top, eV": 3.02}, {"from": "B", "to": "B", "in which": "an atom of Ti moves 3.22 Å", "top, eV": 2.74}, {"from": "B", "to": "A", "in which": "an atom of Ti moves 3.12 Å", "top, eV": 3.02}, {"from": "A", "to": "A", "in which": "the guest moves 2.41 Å", "top, eV": 2.92}]}, "run_times": ["r²SCAN relaxation of the perfect supercell, in our DFT code (144 atoms): 132 s on 16 vCPUs (AMD EPYC).", "r²SCAN single points at the full cutoff, on the fine mesh with a search for lower electronic states, and on the coarse mesh, in our DFT code, 12 runs (143 to 144 atoms): 1,451 to 7,342 s each on 32 vCPUs (AMD EPYC, Intel Xeon).", "single points in PBEsol, RPBE, optB86b-vdW, in our DFT code, 4 runs (143 to 144 atoms): 262 to 11,467 s each on 8 vCPUs (AMD EPYC, AMD EPYC 9755).", "relaxations of a reference crystal or molecule in each functional, in our DFT code, 8 runs (2 to 16 atoms): 6 to 35 s each on 8 vCPUs (AMD EPYC).", "a search for forms and paths with the learned potential PET-OMat-S 1.0, which only proposes structures (143 atoms): 566 s on 8 vCPUs (AMD EPYC).", "a stretch of the search for the lowest path, which is many r²SCAN relaxations and elastic bands, in our DFT code, 9 runs (143 atoms): 4 to 11,242 s each on 16 vCPUs (AMD EPYC, Intel Xeon).", "a search for single sites' forms with the learned potential PET-OMat-S 1.0, which only proposes structures, 2 runs (143 to 144 atoms): 281 to 348 s each on 4 vCPUs (AMD EPYC).", "r²SCAN relaxations of one site, in our DFT code, 2 runs (143 to 144 atoms): 583 to 1,267 s each on 8 vCPUs (AMD EPYC)."]}